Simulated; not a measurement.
{"formula": "CdPdCl4", "space_group": "P2_1/c", "property": "relaxed structure and formation energy", "method": {"name": "r²SCAN+rVV10", "program": "dft", "known_error": "On layered crystals in our tests, it missed measured formation enthalpies by 0.08 eV per atom and volumes by 1.9% on average. Its competing phases and elements may have used any of our builds. Put on one zero, their energies agreed within 0.13 meV per atom in nine of ten, but about one magnetic run in fifty ended in another state."}, "notes": ["A learned potential took the relaxation's first steps, and DFT finished it. No distortion of lower symmetry was looked for, except any that an order of spins or orbitals brings, so the crystal may be unstable against one.", "The hull is built from a list of measured and predicted phases of these elements, in the same method. Most of those were relaxed by a learned potential and then loosely by DFT, which in a few left the potential's cell as it was.", "In our tests the cohesive energies of 22 transition metals missed by 0.4 eV per atom on average, and a compound carries its elements' errors in proportion.", "A label such as Cl1 counts that element's sites, in the structure's order.", "Our list of phases has no other structure of this formula, so none was compared."], "caution": "Some of these results are doubtful; see the notes after them.", "values": {"formation_energy_eV_per_atom": -1.033, "energy_above_hull_meV_per_atom": 38, "cohesive_energy_eV_per_atom": 2.87, "band_gap_eV": 1.07, "gap_is_direct": false, "least_direct_gap_eV": 1.39, "density_g_per_cm3": 4.29, "volume_Å3_per_atom": 23.29, "magnetic_order": "none", "dimensions_of_bonding": 2, "is_polar": false, "nearest_neighbours_Å": {"Pd–Cl": 2.32, "Cd–Cl": 2.58}, "neighbours": {"Cd": "6 Cl (2 at 2.58, 2 at 2.69 and 2 at 2.71 Å) [CdCl₆ octahedron, angles 76 to 104°]", "Pd": "6 Cl (4 at 2.32 and 2 at 3.20 Å) [PdCl₄ square]", "Cl1": "2 Pd at 2.32 and 3.20 Å and 1 Cd at 2.58 Å", "Cl2": "1 Pd at 2.32 Å and 2 Cd at 2.69 and 2.71 Å"}, "shortest_distances_of_other_pairs_Å": {"Cd–Pd": 3.7, "Cd–Cd": 3.9, "Pd–Pd": 3.9}, "lowest_mixture_of_other_formulas": [{"formula": "CdCl2", "space_group": "R-3m", "share_of_atoms": 0.5, "formation_energy_eV_per_atom": -1.429, "structure_is_from": "the Materials Project"}, {"formula": "PdCl2", "space_group": "P2_1/c", "share_of_atoms": 0.5, "formation_energy_eV_per_atom": -0.712, "structure_is_from": "the Materials Project"}], "energy_above_that_mixture_meV_per_atom": 38}, "structure": {"cell": {"a": 6.295, "b": 3.901, "c": 12.638, "beta": 115.8}, "sites": [["Cd", "2a", 0, 0, 0], ["Pd", "2d", 0.5, 0, 0.5], ["Cl", "4e", 0.2015, 0.1589, 0.867], ["Cl", "4e", 0.3062, 0.503, 0.1198]], "relaxed_in": "r²SCAN+rVV10", "before_relaxation": {"source": "a calculated one from the Alexandria database", "space_group": "P2_1/c", "cell": {"a": 6.361, "b": 4.061, "c": 13.608, "beta": 114.33}, "sites": [["Cd", "2a", 0, 0, 0], ["Pd", "2d", 0.5, 0, 0.5], ["Cl", "4e", 0.2094, 0.1667, 0.8786], ["Cl", "4e", 0.2989, 0.507, 0.1098]]}}, "notes_on_the_results": {"notes": ["Through its 6 Cl, Cd shares edges with 2 Cd and 4 Pd. Through its 6 Cl, Pd shares edges with 4 Cd and 2 Pd.", "The strongest bonds, judged by their lengths, form layers, and the shortest contact between those is Cl–Cl at 3.52 Å.", "The formation energy is relative to hcp Cd, fcc Pd (ferromagnetic in r²SCAN+rVV10, unlike the real metal; the moments lower that metal by about 10 meV per Pd atom) and Cl₂ molecules.", "No moments survive from a start with parallel spins.", "The band gap is indirect, from a point near k = (0.5, 0.46, 0) to the zone-boundary point k = (0.5, 0, 0). The least direct gap lies at the zone-boundary point k = (0.5, 0, 0). Here k is in the reciprocal axes of the conventional cell.", "In our tests on compounds of Rh, Ir, Pd, Pt or Au with oxygen or a halogen, so narrow a gap in r²SCAN+rVV10 was typically 45 to 65% narrower than HSE06's, which may itself be too wide."]}, "run_times": {"relaxation_and_ground_state": ["The learned potential PET-MAD, first guess at the structure, which DFT may not use (12 atoms): 12 s on 4 vCPUs (AMD EPYC).", "r²SCAN+rVV10 single point (12 atoms, 36 k-points, spin-polarised): 21 s on 4 vCPUs (Intel Xeon).", "r²SCAN+rVV10 relaxation, 2 runs (12 atoms): 11 s (36 k-points, 7 steps) and 14 s (144 k-points, 2 steps) on 16 vCPUs (Intel Xeon).", "r²SCAN+rVV10 single point with band energies, 3 runs (12 atoms, 36 k-points): from 9 s (bands at 83 k-points) to 18 s (bands at 47 k-points) on 16 vCPUs (Intel Xeon), summing to 37 s.", "Together these used 19 vCPU-minutes."]}}